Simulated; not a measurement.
{"formula": "Ag2ScGaS4", "space_group": "I-4", "property": "spin–orbit splittings at the band edges", "method": {"name": "r²SCAN with spin–orbit coupling", "program": "dft", "known_error": "In our tests on 11 semiconductors with no atom heavier than tellurium, r²SCAN's split-off energies were typically 5% under the measured ones (in Carrier and Wei, arXiv:cond-mat/0403409), while its gaps are usually too narrow, and its spin splittings have had only one test against measurement (Sakano et al., arXiv:1205.3005)."}, "notes": ["The bands, and so the gap, were made self-consistent with spin–orbit coupling, with no atom moved.", "Coordinates of k are in the reciprocal axes of the conventional cell.", "The remaining notes are on the crystal's structure and ground state.", "r²SCAN puts Cu's and Ag's filled d levels too high, so such a compound's gap is typically 0.6 to 1.1 eV too narrow, and can close."], "values": {"r²SCAN_gap_without_the_coupling_eV": 2.1, "r²SCAN_gap_with_the_coupling_eV": 2.09, "valence_top_at": "near k = (0.38, 0.04, 0)", "conduction_bottom_at": "zone-boundary point k = (0, 0, 1)", "valence_spin_splitting_meV": 8, "conduction_spin_splitting_meV": 0, "conduction_spin_splitting_coefficient_α_eV_Å": "under 0.05"}, "structure": {"cell": {"a": 5.739, "c": 11.105}, "sites": [["Ag", "2a", 0, 0, 0], ["Ag", "2c", 0, 0.5, 0.25], ["Sc", "2b", 0, 0, 0.5], ["Ga", "2d", 0, 0.5, 0.75], ["S", "8g", 0.2213, 0.2641, 0.6306]], "relaxed_in": "r²SCAN", "starting_structure": "a calculated one from the Alexandria database"}, "ground_state": {"method": "r²SCAN", "program": "dft", "energy_above_hull_meV_per_atom": 74, "magnetic_order": "none"}, "notes_on_the_results": {"notes": ["Without the coupling, neither edge is a threefold level that lies clear of the other bands, so no split-off energy is given.", "Spins at the valence edge: the band's two branches lie 7.8 meV apart. The edge is a valley away from the k-points at which time reversal makes them meet, so it has no linear coefficient. Of such points the band comes nearest to the edge at the zone-boundary point k = (0.5, 0, 0.5), 89 meV lower, near which its branches part by 2αk, with α of 0.10 eV Å roughly along [2 3 1], under 0.05 roughly along [0 1 −1], and next to nothing at right angles to both.", "Spins at the conduction edge: the band's two branches lie within 1 meV of each other. Near the zone-boundary point k = (0, 0, 1) they have no splitting that is linear in k, or one with a coefficient under 0.05 eV Å."]}, "run_times": {"this_property": ["r²SCAN+SOC single point with band energies (8 atoms, 4×4×4 k-mesh, with a search for the band edges over many further k-points): 14 s on 16 vCPUs (AMD EPYC)."]}}